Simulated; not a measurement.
{"formula": "BaEuFe2O5", "space_group": "P4/mmm", "property": "band gap", "method": {"name": "HSE06, without phonons or spin–orbit coupling", "program": "dft", "known_error": "In our tests HSE06 left no gap in two magnets that are measured to have one of about 1 eV or more."}, "notes": ["The calculation keeps the crystal's symmetry, so it could miss a gap that needs orbitals or charges to order, or atoms to pair.", "The remaining notes are on the crystal's structure and ground state.", "r²SCAN can make the volume of a compound of divalent Eu 5% too small. It also binds trivalent Eu too weakly, by about 0.6 eV for each Eu atom beyond its usual error, in our test against measurement.", "r²SCAN+U can choose the wrong magnetic order, or give one to a crystal that really has none."], "caution": "Some of these results are doubtful; see the notes after them.", "structure": {"cell": {"a": 3.954, "c": 7.569}, "sites": [["Ba", "1a", 0, 0, 0], ["Eu", "1b", 0, 0, 0.5], ["Fe", "2h", 0.5, 0.5, 0.2594], ["O", "1c", 0.5, 0.5, 0], ["O", "4i", 0, 0.5, 0.2984]], "relaxed_in": "r²SCAN+U (U = 2.5 eV on Fe)", "starting_structure": "a calculated one from the Materials Project"}, "values": {"band_gap_eV": 0.0, "sizes_of_the_largest_moments_within_atomic_spheres_μB": {"Eu": 6.03, "Fe": 3.76}}, "ground_state": {"method": "r²SCAN+U", "program": "dft", "energy_above_hull_meV_per_atom": 0, "band_gap_eV": 0.0, "magnetic_order": "antiferromagnetic"}, "notes_on_the_results": {"notes": ["The bands touch, cross or nearly do, so any gap is under 0.05 eV.", "The band edges aren't followed once the gap has closed, so how far the bands overlap or have crossed is unknown.", "HSE06's state is the lower of two that were found with the d or f orbitals filled differently, by 3 meV per atom.", "The remaining notes are on the crystal's structure and ground state.", "The lowest calculated mixture of competing phases rests on the fitted energy of Fe, with which that metal's compounds are usually off by 0.1 eV for each of its atoms, and seldom by over 0.3. Alloys and other metal-rich compounds of Fe are left out in r²SCAN+U, and one of them might lower the mixture.", "Its Eu has a moment of about 6 μB, which marks it as trivalent, or nearly so. The real trivalent ion has no moment in its ground state, since its orbital moment, which is left out here, cancels its spin. r²SCAN+U also puts its one empty majority-spin 4f level at or just above the Fermi level, which closes any real gap or makes it far too narrow.", "r²SCAN puts europium's filled 4f states too high, which often closes a gap. In that functional the crystal's electrons nearly fill whole bands, so the real one may well be a semiconductor."]}, "run_times": {"this_property": ["HSE06 single point with band energies, 2 runs (18 atoms, 64 k-points, bands at 9 k-points, spin-polarised): 30 to 50 min each on 16 vCPUs (AMD EPYC).", "PBEsol+U single point, 2 runs (18 atoms, 9 k-points, spin-polarised): 18 to 25 s each on 4 vCPUs (AMD EPYC).", "PBEsol+U search for the lowest filling of the orbitals (18 atoms, 9 k-points, spin-polarised, light settings): 74 s on 4 vCPUs (AMD EPYC).", "Together these used 21 vCPU-hours."]}}